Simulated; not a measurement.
{"formula": "CaGe2", "space_group": "P-3m1", "property": "Seebeck coefficient against doping and temperature", "of": {"carriers": "holes"}, "method": {"name": "Boltzmann equation at a constant relaxation time, on HSE06's bands with spin–orbit coupling, as our own script fitted them to its levels and r²SCAN's", "program": "The DFT code and BoltzTraP2 26.3.1", "known_error": "In our tests on five undoped semimetals at 300 K, it had the wrong sign in two, and missed the measured coefficients by 8 to 79 μV/K, while it gave another, Fe₂VAl, a false gap of about 1 eV. In later tests with the DFT code on ScAs and WSi₂, whose bands overlap by over 1 eV, it had the right signs, and missed their small coefficients by up to 7 μV/K. Our only test on a doped crystal whose bands overlap by over 0.1 eV in r²SCAN was Cu₃SbSe₄, which is really a semiconductor, and there it missed measured coefficients by up to 370 μV/K. Our checks add no k-points between the lines that a note describes, so a value can occasionally be off by several times what they show, above all where many bands cross near an edge, as in a supercell."}, "notes": ["Each mass is that of one parabolic band with as many holes and the same conductivity or Seebeck coefficient. Those are of the holes alone, and count the undoped crystal's own among them. The Seebeck mass is null where no such band was found.", "The values without an axis are for grains of all orientations side by side.", "While one sign of carrier conducts, the coefficient depends on how the relaxation time changes with energy, and not on its length. The second set of values has scattering in proportion to the density of states, which in doped crystals missed measurements by more, nearly always falling short, and sometimes had the wrong sign. Among undoped semimetals it had the measured sign in CoSi, NbP, NbAs, TaAs and ScAs, but on r²SCAN's bands not in Fe₂VAl.", "Doping only moves the Fermi level in the static crystal's bands, which is crude at 10²¹ per cm³. Phonon drag and polarons are left out, and whether the crystal can be so doped or so heated isn't calculated."], "caution": "Some of these results are doubtful; see the notes after them.", "values": {"net_doping_per_cm3": [1e+18, 1e+19, 1e+20, 1e+21], "seebeck_coefficient_microvolt_per_K": {"300 K": [-26, -26, -28, 6], "600 K": [-47, -47, -46, 13], "900 K": [-59, -59, -54, 23]}, "seebeck_coefficient_with_scattering_by_density_of_states_microvolt_per_K": {"300 K": [16, 16, 14, -7], "600 K": [42, 43, 44, -13], "900 K": [56, 55, 54, -14]}, "seebeck_coefficient_by_axis_microvolt_per_K": {"a": {"300 K": [-32, -32, -33, 8], "600 K": [-58, -58, -55, 18], "900 K": [-77, -76, -70, 29]}, "c": {"300 K": [-17, -18, -23, null], "600 K": [-30, -31, -33, 7], "900 K": [-29, -29, -28, 15]}}, "conductivity_over_relaxation_time_1e18_per_ohm_m_s": {"300 K": [57, 57, 52, 60], "600 K": [54, 54, 50, 59], "900 K": [53, 53, 50, 57]}, "conductivity_over_relaxation_time_by_axis_1e18_per_ohm_m_s": {"a": {"300 K": [51, 50, 45, 48], "600 K": [50, 49, 45, 48], "900 K": [50, 50, 46, 48]}, "c": {"300 K": [70, 69, 65, 85], "600 K": [64, 63, 60, 81], "900 K": [60, 60, 57, 77]}}, "undoped_seebeck_coefficient_microvolt_per_K": {"300 K": -26, "600 K": -47, "900 K": -59}, "undoped_seebeck_coefficient_with_scattering_by_density_of_states_microvolt_per_K": {"300 K": 17, "600 K": 42, "900 K": 56}, "undoped_seebeck_coefficient_by_axis_microvolt_per_K": {"a": {"300 K": -32, "600 K": -58, "900 K": -77}, "c": {"300 K": -17, "600 K": -30, "900 K": -29}}, "undoped_conductivity_over_relaxation_time_1e18_per_ohm_m_s": {"300 K": 57, "600 K": 54, "900 K": 53}, "undoped_conductivity_over_relaxation_time_by_axis_1e18_per_ohm_m_s": {"a": {"300 K": 51, "600 K": 50, "900 K": 50}, "c": {"300 K": 70, "600 K": 64, "900 K": 60}}, "undoped_carriers_of_each_sign_per_cm3": {"300 K": 2.9e+20, "600 K": 3.1e+20, "900 K": 3.5e+20}, "fermi_level_below_the_valence_band_top_eV": {"300 K": [0.69, 0.69, 0.72, 1.23], "600 K": [0.71, 0.71, 0.74, 1.22], "900 K": [0.74, 0.74, 0.77, 1.21]}, "conductivity_mass_in_electron_masses": {"300 K": [0.27, 0.27, 0.28, 0.47], "600 K": [0.29, 0.29, 0.3, 0.48], "900 K": [0.31, 0.31, 0.33, 0.49]}, "seebeck_mass_in_electron_masses": {"300 K": [0.066, null, null, null], "600 K": [0.071, 0.071, 0.066, 0.22], "900 K": [0.11, 0.11, 0.12, 0.26]}, "highest_power_factor_over_relaxation_time_1e10_W_per_m_K2_s": {"300 K": null, "600 K": 2.2, "900 K": 3.2}, "doping_at_that_power_factor_per_cm3": {"300 K": null, "600 K": 7e+20, "900 K": 8e+20}, "seebeck_coefficient_at_that_power_factor_microvolt_per_K": {"300 K": null, "600 K": 22, "900 K": 25}, "overlap_of_these_bands_eV": 0.84}, "structure": {"cell": {"a": 3.986, "c": 20.63}, "sites": [["Ca", "2c", 0, 0, 0.1198], ["Ca", "2d", "1/3", "2/3", 0.3733], ["Ge", "2c", 0, 0, 0.2729], ["Ge", "2d", "1/3", "2/3", 0.2198], ["Ge", "2d", "1/3", "2/3", 0.5266], ["Ge", "2d", "1/3", "2/3", 0.9751]], "relaxed_in": "r²SCAN", "starting_structure": "a calculated one from the Open Quantum Materials Database"}, "ground_state": {"method": "r²SCAN", "program": "dft", "energy_above_hull_meV_per_atom": 0, "magnetic_order": "none"}, "notes_on_the_results": {"notes": ["The bands are r²SCAN's, corrected by a fit to HSE06's own levels at 35 k-points. Near the edges the fit misses a point that is left out of it by about 8 meV, on average.", "The bands have an overlap of 0.84 eV, against an overlap of 0.72 eV in r²SCAN with spin–orbit coupling. A narrow gap or an overlap can change much with the method, and these results with it.", "The sums count the calculated bands' states within 1.2 eV of the band edges, with BoltzTraP2's limit on the Fermi function's argument (fd._FD_XMAX) set to 60. For the second set, our script finds the mean squared velocity at each energy in bins of 0.005 meV, on up to eight randomly shifted k-meshes.", "BoltzTraP2 interpolated the bands from 2,103 k-points that symmetry leaves distinct, and misses further points in and around the overlap by about 1 meV. The crystal's lattice planes lie up to 20.6 Å apart, so each k-point near a band edge was put on a line of 16 across the zone, at right angles to those planes. As a check, the sums were repeated with lines of half as many, and with a Fourier series that is smoother from one line to the next, and on a coarser mesh of the interpolated bands, each time with other random shifts. That changes the given tables of Seebeck coefficients and conductivities by 4% or less, with a coefficient's size taken as at least 86 μV/K and at most 500. Any that it changes by over 5%, or doesn't give, is null, as is an axis's coefficient wherever its conductivity is. So is any mass or power factor that rests on one, or itself changes by over 10%, or whose best doping isn't settled.", "If the real crystal has a gap, even HSE06 may leave it too narrow or closed, since the structure was relaxed without one, which can move the bonds that set it.", "The undoped crystal's own electrons and holes change the coefficient by 10 μV/K or more up to 10²⁰ per cm³ at 300 K, up to 10²⁰ at 600 K and up to 10²⁰ at 900 K, and the second set's often at heavier doping and lower temperature too. Those values, of which some even have their sign reversed, hang on the overlap, and on giving electrons and holes the same relaxation time.", "The undoped values hang on the overlap, and the coefficient above all on the assumption that electrons and holes have the same relaxation time. At 300, 600 and 900 K the two sets disagree even in its sign, so the bands alone don't settle it.", "The highest power factor is sought among the dopings of 10¹⁷ to 10²¹ per cm³ that give the coefficient the carriers' own sign, and leave the Fermi level within 0.5 eV of the overlap. At 600 and 900 K its coefficient is under 100 μV/K in size, so the carriers' own conduction of heat would leave a poor thermoelectric."]}, "run_times": {"this_property": ["r²SCAN+SOC single point with band energies, 13 runs (12 atoms, 225 k-points): from 13 s (bands at 6 k-points) to 1.9 min (bands at 80 k-points) on 16 vCPUs, summing to 10 min.", "Gaussian-process model of a hybrid's correction to the bands, 3 runs: 2 s each on 4 vCPUs (AMD EPYC), summing to 6 s.", "HSE06+SOC single point with band energies, 4 runs (12 atoms, 25 k-points, light settings): from 1.9 min (bands at 6 k-points) to 2.9 min (bands at 9 k-points) on 32 vCPUs (Intel Xeon), summing to 8.9 min.", "r²SCAN+SOC single point with band energies, 16 runs (12 atoms, 225 k-points): from 47 s to 2.6 min (both of those: bands at 90 k-points) on 16 vCPUs (Intel Xeon), summing to 21 min.", "BoltzTraP2, band interpolation and Boltzmann transport, 4 runs (12 atoms, 17 bands): from 1.8 min (1,531 irreducible k-points) to 4.0 min (2,103 irreducible k-points) on 4 vCPUs (AMD EPYC), summing to 10 min.", "Together these used 14 vCPU-hours."]}}